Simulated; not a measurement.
{"fragment": "CH3CH2NHCH3", "formula": "C3H9N", "face": "Ni(111)", "about": "Part of a network of reactions for the thermal atomic layer deposition of Ni on itself. The slab was cut from the crystal at rev-vdW-DF2's lattice (a = 3.497 Å), and is 6.1 Å thick, with its lowest 50% of atoms held. It's a magnet in rev-vdW-DF2, with up to 0.7 μB on an atom, and the learned potentials that proposed its structures take no spin. In rev-vdW-DF2's tests of this slab with Cl, CO and an adatom, a finer k-mesh than the energies' moved an energy of adsorption by up to 0.01 eV (0.8%), a wider cell (where the site was the same) by 0.007 eV (0.4%), and more held layers by 0.01 eV (0.6%), where the percentages are of those energies' mean size. r²SCAN+rVV10 makes the clean slab a stronger magnet than rev-vdW-DF2 does (0.81 μB an atom against 0.65), and can stand apart on it: counted from CH₄ and H₂, it puts a C atom 0.48 eV higher, against at most 0.13 on the pure metals without spin.", "method": "Plane-wave PAW DFT. rev-vdW-DF2 made the structures and vibrations, from starts that learned potentials proposed, and r²SCAN+rVV10, optB88-vdW and RPBE are single points on those structures. optB88-vdW is close kin to rev-vdW-DF2, so their agreement shows little, and RPBE has no dispersion, so it binds large fragments too weakly. A star marks what is adsorbed. Each fragment is alone in its cell on a clean face, where a film that grows is crowded and rough. Energies are electronic, with no zero-point energy unless they say so. The slab is Ni64, with its lowest 32 atoms held, in a cell of 0.85 nm² by 25 Å, with a dipole correction. Its k-mesh is 2×2 shifted for structures and 3×3 shifted for energies, which are extrapolated from a Gaussian smearing of 0.2 eV. Each energy had a search for lower electronic states. rev-vdW-DF2's also tested for a magnet, and the other methods have spin only where it found one. Free molecules and solids were relaxed in rev-vdW-DF2 too, in cells and meshes of their own, and each method has one cutoff for them and the slab. Atoms count as bonded within 1.22 times the sum of their covalent radii plus 0.1 Å, and hollows of different stacking aren't told apart. Wavenumbers are with the slab held still, so by the reduced mass the stretch of a bond to one of its atoms is too low, by up to about half where that atom is much the lighter.", "search": "The learned potential PET-MAD relaxed 112 starts, which were made by docking it at random sites. It then tried 64 changes to the lowest. Another learned potential relaxed 144 more starts. DFT relaxed 5 of the proposed structures.", "known_errors": ["Against 9 binding energies of H, O and small molecules on Ru, Rh and Ir, derived from measurements, the mean absolute error was 0.33 eV (29% of the mean size) in rev-vdW-DF2, 0.49 (43%) in r²SCAN+rVV10, 0.33 (29%) in optB88-vdW and 0.29 (25%) in RPBE. In rev-vdW-DF2, all of them were too strong. RPBE's error is mostly that of NH₃ and two alkanes, which it binds too weakly or not at all. In rev-vdW-DF2, 7 differences between them of over 0.2 eV (0.61 on average) were 25% off, and 100% had the right sign. So rev-vdW-DF2 missed our pass mark (0.2 eV and 25%, with differences under 50% off and 85% right in sign). Trends between faces are barely tested. No measured case had a halogen, a precursor or a large ligand, or was on Mo or a compound.", "A random 75 early fragments were searched again, about three times as hard and from another seed. In rev-vdW-DF2 that found a state over 0.1 eV lower (3% of a mean formation energy) in 6 of them, by at most 0.8 eV. The larger ones among them had had about 50 to 65 starts on PET-MAD, where later ones have 112."], "adsorption_energy_eV": {"reaction": "CH3CH2NHCH3(g) → CH3CH2NHCH3*", "rev-vdW-DF2": -1.21, "r²SCAN+rVV10": -1.34, "optB88-vdW": -1.29, "RPBE": -0.14, "range": "1.20 eV, 121% of their mean size (0.13 eV without RPBE)", "signs": "agree"}, "formation_energy_eV": {"reaction": "3 CH4(g) + NH3(g) → CH3CH2NHCH3* + 3 H2(g)", "rev-vdW-DF2": 1.23, "r²SCAN+rVV10": 1.39, "optB88-vdW": 1.14, "RPBE": 2.76, "range": "1.62 eV, 99% of their mean size (0.25 eV without RPBE)", "signs": "agree"}, "desorption": {"about": "Whole, by detailed balance with an ideal gas, assuming that every collision sticks with no barrier, on 15 sites a nm². It may react sooner. The adsorbate's atoms vibrate harmonically on a rigid slab, with imaginary modes and those under 50 cm⁻¹ raised to that, which understates the entropy of what is loosely bound.", "°C": [200, 300, 400], "rev-vdW-DF2_zero_point_change_on_adsorbing_eV": 0.05, "free_energy_of_adsorption_at_10_Pa_eV": {"rev-vdW-DF2": [0.12, 0.39, 0.65], "r²SCAN+rVV10": [-0.01, 0.25, 0.51], "optB88-vdW": [0.04, 0.31, 0.57]}, "log10_rate_constant_per_s": {"rev-vdW-DF2": [5.4, 7.4, 8.8], "r²SCAN+rVV10": [3.9, 6.2, 7.8], "optB88-vdW": [4.5, 6.7, 8.2], "range": [1.5, 1.2, 1.0]}, "unbound_at_this_structure_or_too_weakly_bound_for_a_rate_in": ["RPBE"]}, "in_rev-vdW-DF2": {"bonded": "N to 1 Ni", "bonds_to_the_slab_Å": {"N8–Ni(s)": [2.06]}, "own_bonds_Å": {"C1–C5": 1.52, "C5–N8": 1.49, "N8–C10": 1.48}, "bader_charge_e": 0.1, "bader_charges_e": {"C1": 0.02, "C5": 0.3, "N8": -0.94, "C10": 0.29}, "work_function_eV": {"clean": 5.33, "with_it": 4.01}, "d_band_centre_of_the_bonded_atoms_when_clean_eV": -1.46, "moment_of_the_cell_μB": {"clean": 41.45, "with_it": 41.18}, "largest_move_of_a_slab_atom_Å": 0.22, "wavenumbers_cm-1": "54 73 76 133 154 190 238 249 299 406 491 767 799 937 978 1016 1042 1110 1150 1164 1272 1322 1353 1390 1404 1411 1420 1435 1437 1446 2844 2883 2898 2919 2975 2983 3021 3026 3269", "poses_and_their_eV_above_it_on_the_structures_mesh": [["N to 1 Ni", 0.0], ["N to 1 Ni", 0.03]], "structure_Å": "C1 0.00 0.00 3.23; H2 0.30 -0.97 3.66; H3 -0.74 0.47 3.90; H4 -0.51 -0.22 2.27; C5 1.23 0.86 3.02; H6 2.00 0.31 2.45; H7 1.67 1.13 4.00; N8 0.96 2.12 2.27; H9 1.85 2.64 2.25; C10 -0.03 2.98 2.95; H11 -1.04 2.56 2.82; H12 -0.01 3.98 2.50; H13 0.20 3.06 4.03; Ni(s) 0.77 2.01 0.22"}, "run_times": ["a search for a fragment's poses with the learned potential PET-MAD (77 atoms): 374 s on 16 vCPUs (Intel Xeon).", "relaxations with a learned potential, and not DFT (77 atoms): 22 s on one shared H100.", "rev-vdW-DF2 relaxation of a slab, 6 runs (64 to 77 atoms): 78 to 1,746 s each on 16 vCPUs (AMD EPYC, Intel Xeon).", "rev-vdW-DF2 single point on a slab, with a search for lower electronic states, 3 runs (64 to 77 atoms): 123 to 379 s each on 16 vCPUs (AMD EPYC, Intel Xeon).", "r²SCAN+rVV10 single point on a slab, with a search for lower electronic states, 2 runs (64 to 77 atoms): 859 to 1,579 s each on 16 vCPUs (AMD EPYC, Intel Xeon).", "optB88-vdW single point on a slab, with a search for lower electronic states, 2 runs (64 to 77 atoms): 463 to 599 s each on 16 vCPUs (Intel Xeon).", "RPBE single point on a slab, with a search for lower electronic states, 2 runs (64 to 77 atoms): 176 to 187 s each on 16 vCPUs (AMD EPYC, Intel Xeon).", "rev-vdW-DF2 force constants of an adsorbate by finite differences in the DFT code, 3 runs (77 atoms): 711 to 960 s each on 16 vCPUs (AMD EPYC, Intel Xeon)."]}